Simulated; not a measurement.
{"formula": "CuAl2Si2O7F2", "space_group": "Pnma", "property": "refractive index and optical absorption", "method": {"name": "r²SCAN by independent particles, moved to HSE06's gap, without excitons, local fields, phonons or spin–orbit coupling", "program": "dft", "known_error": "We have no test on magnets, and in our tests on 54 other crystals with direct gaps over 1.2 eV, it missed the refractive index measured below the gap by 3% on average."}, "notes": ["The onsets share the error of HSE06's gap. In our tests on nine magnetic oxides of copper, HSE06's gap was always wider than the measured one, by 1.4 eV on average.", "Coordinates of k are in the reciprocal axes of the conventional cell.", "The remaining notes are on the crystal's structure and ground state.", "r²SCAN can choose the wrong magnetic order, or give one to a crystal that really has none."], "caution": "Some of these results are doubtful; see the notes after them.", "structure": {"cell": {"a": 8.866, "b": 14.056, "c": 4.757}, "sites": [["Cu", "4c", 0.1449, 0.25, 0.1381], ["Al", "8d", 0.1312, 0.0498, 0.0957], ["Si", "8d", 0.0616, 0.6464, 0.4044], ["O", "4c", 0.4753, 0.25, 0.7564], ["O", "8d", 0.0134, 0.5582, 0.2001], ["O", "8d", 0.0343, 0.1438, 0.3043], ["O", "8d", 0.2425, 0.6464, 0.4666], ["F", "8d", 0.2463, 0.5316, 0.8952]], "relaxed_in": "r²SCAN", "starting_structure": "a calculated one from the Materials Project"}, "values": {"refractive_index_at_long_wavelengths": 1.59, "electronic_permittivity": 2.53, "refractive_index_at_589_nm": 1.6, "refractive_index_at_589_nm_by_polarisation": {"along a": 1.6, "along b": 1.63, "along c": 1.58}, "birefringence_at_long_wavelengths": 0.052, "birefringence_at_589_nm": 0.056, "abbe_number": 69, "onset_of_direct_absorption_at_1_per_μm_eV": 4.68, "onset_above_band_gap_eV": 0.03, "onset_of_direct_absorption_at_10_per_μm_eV": 4.72, "direct_absorption_at_589_nm_per_μm": 0, "efficiency_of_an_ideal_solar_cell_0.5_μm_thick_by_direct_absorption_percent": 0.0}, "ground_state": {"method": "r²SCAN", "program": "dft", "energy_above_hull_meV_per_atom": 7, "magnetic_order": "antiferromagnetic"}, "notes_on_the_results": {"notes": ["Every transition is moved up by 2.51 eV, which makes the least direct gap 4.68 eV, as in HSE06. The band gap in HSE06 is 4.65 eV, and without phonons nothing is absorbed between the two.", "The transition across r²SCAN's least direct gap, at a point near k = (0.5, 0, 0.39), is weak: its Kane energy 2|p|²/m is 0.03 eV, as a mean over polarisations (0.09 along a, 0.00 along b and 0.00 along c). Several states lie at each end, and the Kane energy is summed over those at one end. No transition at that point up to 3.0 eV higher has a mean Kane energy of 1 eV. But absorption is strong just above that gap, so the transition across the least direct gap doesn't describe the edge.", "The polarisations' onsets lie close together: their spread, from where one reaches 1 per μm to where all do, is 0.01 eV.", "Up to 12 eV, the mean ε₂, smoothed, has peaks of 0.87 at 6.6 eV, 0.75 at 7.1 eV, 0.57 at 8.1 eV and 1.6 at 11.7 eV.", "The shift exceeds the gap that it corrects, so the strength of the absorption near the edge is uncertain. Where that absorption is strong, the index is uncertain too, even at long wavelengths. In a magnet one shift for all transitions is crude, and those within an ion's own shell, which colour many such crystals, are missing.", "The remaining notes are on the crystal's structure and ground state.", "Without a U, the gap in r²SCAN of a compound with moments on an open d shell can be several times too narrow."]}, "run_times": {"this_property": ["HSE06 single point with band energies (56 atoms, 18 k-points, bands at 9 k-points, spin-polarised): 3.1 min on 32 vCPUs (AMD EPYC).", "r²SCAN single point with independent-particle optics, 2 runs (56 atoms, 72 k-points, spin-polarised): 3.4 min (1 k-point for the optics, 74 empty bands) and 33 min (140 empty bands) on 16 vCPUs (AMD EPYC).", "Together these used 11 vCPU-hours."]}}